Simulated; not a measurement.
{"formula": "TlPb2InBr6", "space_group": "R3", "property": "Bader charges", "method": {"name": "r²SCAN+rVV10, with Bader's analysis of the density", "program": "our DFT code", "known_error": "In our tests on over 100 crystals, our DFT code's and VASP's mean charges of an element differed by 0.01 e in the median, and by about 0.3 e at most, in perchlorates, where our DFT code's match a calculation with all the electrons."}, "notes": ["A Bader charge is not an oxidation state: in a salt it's usually smaller, and in an alloy it also counts how the atoms share the space.", "Our own script averages the atoms' charges, and gives any maximum of the density on a bond between two like atoms of a non-metal or metalloid to those atoms.", "The values leave out spin–orbit coupling.", "The remaining notes are on the crystal's structure and ground state.", "Without spin–orbit coupling, the gap in r²SCAN+rVV10 of a halide of Tl or Pb is typically about 10% too narrow.", "With spin–orbit coupling a gap in r²SCAN+rVV10 is usually too narrow, so it needn't be nearer the real one than the gap without."], "caution": "The crystal's structure or ground state is in some doubt; see the notes after the results.", "structure": {"cell": {"a": 8.247, "c": 18.648}, "sites": [["Tl", "3a", 0, 0, 0], ["Pb", "3a", 0, 0, 0.23], ["Pb", "3a", 0, 0, 0.7293], ["In", "3a", 0, 0, 0.5012], ["Br", "9b", 0.0777, 0.7115, 0.7977], ["Br", "9b", 0.0768, 0.3732, 0.2939]], "relaxed_in": "r²SCAN+rVV10", "starting_structure": "a calculated one from the Alexandria database"}, "values": {"mean_charges_e": {"Tl": 0.71, "Pb": 1.21, "In": 0.75, "Br": -0.65}, "mean_basin_volumes_Å3": {"Tl": 35.6, "Pb": 26.2, "In": 35.4, "Br": 40.4}}, "ground_state": {"method": "r²SCAN+rVV10", "program": "our DFT code", "energy_above_hull_meV_per_atom": 68, "magnetic_order": "none"}, "notes_on_the_results": {"notes": ["The remaining notes are on the crystal's structure and ground state.", "The crystal's relaxation moved far from the starting structure."]}, "run_times": {"this_property": ["Our DFT code, r²SCAN+rVV10 single point with Bader charges (10 atoms, 5×5×5 k-mesh): 44 s on 4 vCPUs (Intel Xeon)."]}}